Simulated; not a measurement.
{"formula": "LaSc(AsO4)2", "space_group": "P-3m1", "property": "band gap under pressure", "method": {"name": "r²SCAN, from cells of slightly less and more volume with the shape and atoms relaxed, at 0 K", "program": "dft", "known_error": "In our tests of r²SCAN on nine mostly stiff crystals without moments, the gap's dE/d ln V was on average 1.0 eV from the measured one and its dE/dP 7 meV per GPa, though a soft crystal's error per GPa can be many times that."}, "notes": ["The remaining notes are on the crystal's structure and ground state.", "The gap in r²SCAN is typically 20 to 30% too narrow, by our tests."], "caution": "Some of these results are doubtful; see the notes after them.", "structure": {"cell": {"a": 5.409, "c": 6.937}, "sites": [["La", "1a", 0, 0, 0], ["Sc", "1b", 0, 0, 0.5], ["As", "2d", "1/3", "2/3", 0.2207], ["O", "2d", "1/3", "2/3", 0.9804], ["O", "6i", 0.1632, 0.8368, 0.298]], "relaxed_in": "r²SCAN", "starting_structure": "a calculated one from the Alexandria database"}, "values": {"gap_slope_with_pressure_meV_per_GPa": null, "gap_slope_with_log_volume_eV": null, "least_direct_gap_slope_with_log_volume_eV": -5.28, "hydrostatic_bulk_modulus_GPa": 106}, "ground_state": {"method": "r²SCAN", "program": "dft", "energy_above_hull_meV_per_atom": 85, "band_gap_eV": 4.37, "magnetic_order": "none"}, "notes_on_the_results": {"notes": ["With 2% less and more volume (steps of 0.02 in ln V), and the shape and atoms relaxed, the pressure changes by +2.22 and −2.03 GPa, which is a bulk modulus of 106 GPa. Each 1% of volume changes a by 0.29% and c by 0.43%.", "The r²SCAN gap changes by +103 meV when squeezed and by −122 meV when stretched. Those make no single slope, as the top of the valence bands moves to another k-point when stretched. The squeezed side alone gives a dE/d ln V of −5.14 eV and the stretched side −6.11, and neither counts as a result.", "The least direct gap changes by +104 meV when squeezed and by −107 meV when stretched, so its dE/d ln V is −5.28 eV and its dE/dP is 49.6 meV per GPa."]}, "run_times": {"this_property": ["r²SCAN relaxation in a fixed cell, 5 runs (12 atoms, 288 k-points): from 7 s (2 steps) to 18 s (4 steps) on 16 vCPUs, summing to 51 s.", "r²SCAN single point with band energies, 3 runs (12 atoms, 72 k-points): from 12 s (bands at 24 k-points) to 40 s (bands at 45 k-points) on 4 vCPUs (Intel Xeon), summing to 68 s.", "Together these used 18 vCPU-minutes."]}}